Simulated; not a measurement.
{"formula": "C22H8F8I4", "space_group": "P-1", "property": "Bader charges", "method": {"name": "r²SCAN+rVV10, with Bader's analysis of the density", "program": "our DFT code", "known_error": "In our tests on over 100 crystals, our DFT code's and VASP's mean charges of an element differed by 0.01 e in the median, and by about 0.3 e at most, in perchlorates, where our DFT code's match a calculation with all the electrons."}, "notes": ["Sites are numbered by element in the order of the structure's list, and are given only where an element's atoms differ by 0.05 e or more.", "A Bader charge is not an oxidation state: in a salt it's usually smaller, and in an alloy it also counts how the atoms share the space.", "Our own script averages the atoms' charges, and gives any maximum of the density on a bond between two like atoms of a non-metal or metalloid to those atoms.", "The values leave out spin–orbit coupling.", "The remaining notes are on the crystal's structure and ground state.", "In a crystal of molecules, the gap in r²SCAN+rVV10 was typically 35 to 45% narrower than by G₀W₀ in our tests."], "structure": {"cell": {"a": 5.978, "b": 9.474, "c": 10.872, "alpha": 71.57, "beta": 86.59, "gamma": 82.04}, "sites": [["C", "2i", 0.0282, 0.2752, 0.4206], ["C", "2i", 0.1044, 0.4942, 0.5312], ["C", "2i", 0.1373, 0.6061, 0.5865], ["C", "2i", 0.2339, 0.2636, 0.4827], ["C", "2i", 0.2712, 0.3713, 0.5362], ["C", "2i", 0.3169, 0.1388, 0.0366], ["C", "2i", 0.3165, 0.7608, 0.8917], ["C", "2i", 0.384, 0.082, 0.165], ["C", "2i", 0.3839, 0.7036, 0.0198], ["C", "2i", 0.4304, 0.2446, 0.9459], ["C", "2i", 0.4313, 0.8652, 0.8005], ["H", "2i", -0.0005, 0.8102, 0.6215], ["H", "2i", 0.2952, 0.5968, 0.6347], ["H", "2i", 0.3622, 0.1693, 0.4877], ["H", "2i", 0.4289, 0.3634, 0.5838], ["I", "2i", 0.2114, 0.9248, 0.3009], ["I", "2i", 0.2159, 0.5444, 0.1556], ["F", "2i", 0.1415, 0.0923, -0.0024], ["F", "2i", 0.1408, 0.7136, 0.8528], ["F", "2i", 0.3564, 0.2957, 0.8246], ["F", "2i", 0.3623, 0.9123, 0.6779]], "relaxed_in": "r²SCAN+rVV10", "starting_structure": "a measured one from the Crystallography Open Database"}, "values": {"mean_charges_e": {"C": 0.18, "H": 0.07, "I": 0.27, "F": -0.68}, "charges_of_unlike_sites_e": {"C1": -0.08, "C2": -0.02, "C3": -0.06, "C4": -0.05, "C5": -0.04, "C6": 0.63, "C7": 0.62, "C8": -0.16, "C9": -0.16, "C10": 0.63, "C11": 0.62}, "mean_basin_volumes_Å3": {"C": 10.1, "H": 6.6, "I": 43.9, "F": 15.4}}, "ground_state": {"method": "r²SCAN+rVV10", "program": "our DFT code", "energy_above_hull_meV_per_atom": 352, "magnetic_order": "none"}, "notes_on_the_results": {"notes": ["The remaining notes are on the crystal's structure and ground state.", "Its volume ends 8% smaller than in the measured structure from which it began. The calculation leaves out thermal and zero-point expansion."]}, "run_times": {"this_property": ["Our DFT code, r²SCAN+rVV10 single point with Bader charges (42 atoms, 72 k-points): 17 s on 16 vCPUs (AMD EPYC)."]}}